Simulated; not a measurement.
{"formula": "Sr2Si5N8", "space_group": "Pmn2_1", "property": "piezoelectric response", "method": {"name": "r²SCAN, from the Berry phases and stresses of strained cells, the Born charges and the vibrations at Γ, at 0 K", "program": "dft", "known_error": "In our tests of r²SCAN on three crystals like wurtzite, d₃₃ was 2 to 20% from the measured one, and a soft crystal's coefficients, or those whose electrons' and atoms' parts largely cancel, can be much further off."}, "notes": ["The coefficients are the independent ones of one domain, in Voigt's notation, with x along a and y in the plane of a and b. e is for a held strain, and d for a free crystal.", "The remaining notes are on the crystal's structure and ground state.", "The gap in r²SCAN is typically 20 to 30% too narrow, by our tests."], "caution": "Some of these results are doubtful; see the notes after them.", "values": {"largest_longitudinal_e_C_per_m2": 0.13, "largest_longitudinal_d_pC_per_N": 0.6, "largest_shear_d_pC_per_N": 1.4, "size_of_hydrostatic_d_pC_per_N": 0.1, "largest_longitudinal_g_mV_m_per_N": 4.9, "largest_thickness_coupling_k2_percent": 0.0, "largest_shear_thickness_coupling_k2_percent": 0.2, "largest_clamped_film_e31f_C_per_m2": 0.16, "largest_harvesting_figure_GPa": 0.2, "e_C_per_m2": {"e15": 0.15, "e24": 0.11, "e31": 0.07, "e32": -0.05, "e33": -0.04}, "d_pC_per_N": {"d15": 1.4, "d24": 0.9, "d31": 0.3, "d32": -0.2, "d33": -0.1}, "elastic_constants_GPa": {"C11": 365, "C12": 71.8, "C13": 77.4, "C22": 280, "C23": 130, "C33": 324, "C44": 112, "C55": 106, "C66": 53.0}}, "structure": {"cell": {"a": 5.707, "b": 6.834, "c": 9.331}, "sites": [["Sr", "2a", 0, 0.117, 0], ["Sr", "2a", 0, 0.1285, 0.3682], ["Si", "2a", 0, 0.5801, 0.9071], ["Si", "2a", 0, 0.5982, 0.4663], ["Si", "2a", 0, 0.9453, 0.6907], ["Si", "4b", 0.2482, 0.6672, 0.1854], ["N", "2a", 0, 0.414, 0.5951], ["N", "2a", 0, 0.5746, 0.0965], ["N", "2a", 0, 0.8093, 0.8462], ["N", "2a", 0, 0.8255, 0.5299], ["N", "4b", 0.2473, 0.0872, 0.6964], ["N", "4b", 0.2494, 0.5559, 0.3573]], "relaxed_in": "r²SCAN", "starting_structure": "a calculated one from the Materials Project"}, "ground_state": {"method": "r²SCAN", "program": "dft", "energy_above_hull_meV_per_atom": 0, "magnetic_order": "none"}, "notes_on_the_results": {"notes": ["The longitudinal e is largest in size along (x, y, z) = (0.84, 0.00, 0.54), at +0.13 C/m². Of that, +0.36 comes from the electrons with the atoms held, and −0.23 from the atoms' shifts, to which the vibration at 799 cm⁻¹ (70% N and 30% Si, by kinetic energy) gives −0.24.", "A plate's most nearly longitudinal thickness vibration has a coupling k² of under 0.1%, however the plate is cut. A shear thickness vibration's k² is up to 0.2%, with the normal along a. Its motion is along (x, y, z) = (0.00, 0.00, 1.00), with an e of 0.15 C/m² in size and a stiffness at zero field of 106 GPa. The static permittivity along that normal is 15.0.", "In a film that its substrate holds in the plane, the transverse coefficient e₃₁,f, which is the charge on its faces for a stretch in the plane, is up to 0.16 C/m² in size, with the film's normal along (x, y, z) = (0.85, 0.00, 0.52). With that normal, e₃₁,f is −0.16 C/m² for a stretch along (x, y, z) = (−0.52, 0.00, 0.85), against −0.07 for one across that. Of the −0.16, −0.43 comes from the electrons with the atoms held, and +0.27 from the atoms' shifts, to which the vibration at 799 cm⁻¹ (70% N and 30% Si, by kinetic energy) gives +0.31. The harvesting figure e₃₁,f²/ε is up to 0.2 GPa, with the normal along (x, y, z) = (0.85, 0.00, 0.53), where the film's relative permittivity is 14.2.", "In size, the largest longitudinal d is 0.6 pC/N, along (x, y, z) = (0.83, 0.00, 0.56). The largest voltage coefficient g of a plate with electrodes on its faces, which is d over the free crystal's permittivity, both along its normal, is 4.9 mV m/N, along (x, y, z) = (0.81, 0.00, 0.58). The largest shear coefficient of any cut is 1.4 pC/N in size, with the field along a, and the shear in a plane that contains the field. The hydrostatic coefficient, which is the polarisation that an equal pressure on all sides gives, is 0.1 pC/N in size. For a field along the polar axis, in whichever sense gives the larger result, the least of the three principal strain coefficients is −0.2 pC/N. That is no further from zero than its error of 0.8 pC/N, so its sign isn't settled.", "The electrons' and the atoms' parts largely cancel, so e and the figures that follow from it are rough."]}, "run_times": {"this_property": ["r²SCAN DFPT Γ-point phonons, permittivity and Born charges with their ground state (30 atoms, 36 k-points, 36-point k-mesh for the density and further k-points of its own for the field's response): 1.9 min on 16 vCPUs (AMD EPYC).", "r²SCAN single point with Berry-phase polarisation (30 atoms, 60 k-points): 85 s on 4 vCPUs (AMD EPYC).", "r²SCAN single point with Berry-phase polarisation, 6 runs (30 atoms, 60 k-points): 33 to 60 s each on 16 vCPUs (AMD EPYC), summing to 4.1 min.", "Together these used 1.7 vCPU-hours."]}}